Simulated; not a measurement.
{"material": "amorphous Ga₄₆Sn₃₉Mg₁₅ oxide", "family": "amorphous oxide semiconductors", "design": {"base": "Ga", "second": "Mg", "second_percent": 15, "third": "Sn", "third_percent": 39, "fourth": null, "fourth_percent": 0}, "nominal_atomic_percent": {"Ga": 17.56, "Mg": 5.73, "O": 61.83, "Sn": 14.89}, "method": "One cell of this glass, which learned potentials quenched from the melt and DFT then relaxed. One cell's values scatter about the glass's. Springs kept the hot anions from pairing. So fast a quench leaves more disorder than a real glass has, and the composition may really crystallise or unmix. VASP then calculated the cells in r²SCAN+rVV10 at one k-point, without spin. A cell counts as relaxed if no force is over 0.15 eV/Å. A learned potential proposes how the ions follow a strain or a field, and directions in which it slides are pinned. That can leave one cell's modulus a fifth too high. The moduli are Voigt's averages, an upper bound. Neighbours are counted within 1.32 times the cation's usual distance to its three nearest anions, and their means are over the cations. The mean bond length averages each kind of bond's median. The formation energy is from the elements' crystals and molecules, whose runs had their own cutoff and k-meshes, with no correction. The electrons' responses are plain r²SCAN's. The spectrum is of independent electrons on a finer mesh, with the empty bands raised by HSE06's shift. Tauc's line is fitted where α is 30,000 to 200,000 per cm, and no gap is given where it ends well below the cells' lowest transitions. The index is at 633 nm, from ε∞ in a finite field, with that spectrum's dispersion.", "check_against_measurements": {"summary": "Against measurements on dense films and bulk glasses of oxides and oxynitrides, this method's mean error, and its root-mean-square error in a change, were: density 1% low and 5% (45 cases); Young's modulus 18% low and 21% (29 cases); index 1% high and 3% (34 cases); dielectric constant κ 3% low and 37% (76 cases); Tauc gap 13% low and 23% (31 cases, and 1 with no value). Over amorphous materials of all sorts, they were 1% high and 2% for 50 bond lengths, and 1% high and 13% for 53 coordination numbers. No formation energy or thermal conductivity was compared.", "properties": {"density": {"bar": "met", "least_change_taken_as_resolved": "12%"}, "Young's modulus": {"bar": "missed, with an error in a change of 21% (23% among films), against a bar of 11% and 64% for predicting no change", "least_change_taken_as_resolved": "26%"}, "refractive index": {"bar": "missed, with an error in a change of 4.1% among films, against a bar of 3.5% and 19% for predicting no change", "least_change_taken_as_resolved": "7%"}, "dielectric constant κ": {"bar": "missed, with an error in a change of 37% (45% among films), against a bar of 15% and 90% for predicting no change", "least_change_taken_as_resolved": "57%"}, "mean bond length": {"bar": "missed, with an error in a change of 2.7% among films, against a bar of 2% and 22% for predicting no change", "least_change_taken_as_resolved": "4%"}, "mean coordination number": {"bar": "missed, with an error in a change of 13% (15% among films), against a bar of 10% and 69% for predicting no change", "least_change_taken_as_resolved": "17%"}}}, "atoms_in_the_cell": {"Ga": 18, "Mg": 5, "O": 62, "Sn": 15}, "density_g_per_cm3": 5.541, "youngs_modulus_gpa": 111.443, "mean_coordination": 5.105, "mean_bond_length_angstrom": 1.982, "formation_energy_ev_per_atom": -1.968, "static_dielectric_constant": 12.469, "refractive_index": 1.944, "bulk_modulus_gpa": 106.367, "shear_modulus_gpa": 42.042, "electronic_dielectric_constant": 3.632, "hse06_gap_between_levels_at_gamma_ev": 2.595, "failures": [], "structure_from_the_learned_potential": {"cubic_cell_side_angstrom": 10.774, "positions_angstrom": {"Ga": [[8.334, 3.105, 2.835], [10.164, 3.248, 0.207], [7.433, 4.577, 10.739], [5.831, 3.963, 4.816], [5.645, 0.974, 4.375], [4.131, 6.779, 5.79], [7.686, 2.44, 6.795], [9.857, 4.653, 8.372], [4.517, 8.396, 8.711], [1.825, 4.208, 6.158], [3.112, 5.318, 3.462], [3.412, 10.072, 6.466], [8.175, 10.27, 5.603], [5.56, 2.766, 1.849], [2.639, 9.048, 1.044], [7.086, 7.365, 4.476], [4.716, 9.275, 3.592], [6.63, 7.524, 0.282]], "Mg": [[1.563, 10.222, 9.595], [1.606, 9.625, 3.927], [8.946, 4.771, 5.484], [9.387, 5.823, 2.226], [9.644, 1.477, 9.033]], "O": [[0.285, 4.991, 6.958], [2.526, 6.021, 6.51], [4.368, 10.574, 4.996], [7.123, 0.981, 5.452], [7.896, 9.055, 4.298], [7.346, 8.783, 1.419], [6.408, 0.075, 10.462], [8.526, 9.315, 7.163], [5.431, 10.132, 8.213], [4.263, 1.81, 0.997], [7.213, 1.892, 1.972], [4.951, 7.28, 0.841], [5.882, 10.573, 2.918], [1.179, 10.218, 0.748], [3.171, 9.482, 2.711], [1.082, 0.67, 3.47], [2.106, 7.338, 0.937], [9.832, 2.124, 3.114], [9.318, 2.709, 5.827], [9.204, 10.448, 2.21], [5.168, 5.832, 7.162], [5.292, 2.359, 9.132], [3.422, 4.433, 9.931], [0.283, 7.551, 6.459], [2.482, 1.55, 9.902], [8.022, 6.355, 0.14], [5.127, 2.605, 3.702], [9.975, 10.67, 5.518], [3.012, 3.465, 7.436], [3.11, 0.411, 7.879], [1.689, 9.827, 5.883], [2.658, 7.064, 4.105], [0.341, 0.349, 8.255], [3.543, 9.634, 10.138], [5.298, 7.825, 4.532], [1.352, 2.295, 6.045], [9.698, 1.421, 0.213], [0.323, 5.884, 9.571], [8.857, 3.811, 9.789], [6.262, 4.982, 9.282], [10.049, 5.586, 4.074], [0.958, 2.833, 1.175], [1.708, 4.559, 4.364], [8.212, 4.296, 7.337], [0.087, 8.378, 3.738], [7.544, 4.046, 4.169], [6.348, 7.872, 9.103], [9.068, 4.121, 1.482], [8.976, 6.54, 8.397], [8.007, 1.116, 8.109], [3.229, 7.034, 9.111], [4.592, 5.262, 4.568], [0.639, 8.521, 8.808], [3.937, 8.359, 6.918], [7.952, 6.848, 2.98], [7.616, 6.384, 5.876], [5.913, 3.191, 6.503], [8.856, 9.293, 9.919], [10.118, 7.442, 1.247], [0.217, 2.997, 8.919], [3.241, 4.714, 1.73], [6.192, 4.319, 1.262]], "Sn": [[0.756, 6.672, 4.688], [2.799, 3.05, 0.483], [4.503, 0.654, 9.602], [7.387, 9.997, 8.759], [9.121, 8.5, 2.674], [9.724, 7.459, 10.055], [1.733, 1.943, 8.013], [10.679, 1.649, 4.852], [7.315, 10.75, 1.451], [0.094, 0.838, 1.737], [7.119, 6.112, 7.799], [4.815, 4.009, 8.181], [10.757, 9.488, 7.005], [1.411, 6.697, 8.044], [3.475, 6.169, 0.196]]}}, "structure_relaxed_by_dft": {"cubic_cell_side_angstrom": 10.753, "positions_angstrom": {"Ga": [[8.324, 3.115, 2.835], [10.15, 3.24, 0.187], [7.421, 4.562, 10.726], [5.811, 3.962, 4.821], [5.622, 0.982, 4.364], [4.121, 6.774, 5.779], [7.666, 2.435, 6.78], [9.829, 4.644, 8.354], [4.505, 8.379, 8.707], [1.825, 4.197, 6.138], [3.104, 5.32, 3.45], [3.412, 10.056, 6.458], [8.152, 10.251, 5.584], [5.538, 2.775, 1.851], [2.627, 9.003, 1.036], [7.069, 7.326, 4.453], [4.722, 9.258, 3.564], [6.629, 7.506, 0.289]], "Mg": [[1.562, 10.209, 9.574], [1.616, 9.6, 3.923], [8.935, 4.761, 5.478], [9.388, 5.818, 2.203], [9.622, 1.46, 9.019]], "O": [[0.276, 4.971, 6.933], [2.528, 5.996, 6.514], [4.354, 10.549, 4.975], [7.107, 0.991, 5.441], [7.874, 9.027, 4.286], [7.338, 8.781, 1.41], [6.398, 0.074, 10.433], [8.512, 9.287, 7.144], [5.417, 10.12, 8.181], [4.255, 1.785, 0.995], [7.203, 1.909, 1.955], [4.937, 7.279, 0.84], [5.886, 10.569, 2.9], [1.167, 10.182, 0.741], [3.167, 9.467, 2.696], [1.095, 0.664, 3.465], [2.099, 7.277, 0.965], [9.824, 2.133, 3.104], [9.312, 2.705, 5.822], [9.191, 10.439, 2.218], [5.163, 5.83, 7.147], [5.285, 2.361, 9.129], [3.405, 4.41, 9.904], [0.282, 7.531, 6.456], [2.47, 1.531, 9.891], [8.028, 6.344, 0.129], [5.091, 2.613, 3.697], [9.952, 10.655, 5.5], [3.01, 3.457, 7.429], [3.104, 0.418, 7.87], [1.68, 9.801, 5.879], [2.648, 7.068, 4.109], [0.337, 0.35, 8.23], [3.54, 9.601, 10.114], [5.287, 7.812, 4.531], [1.361, 2.287, 6.028], [9.666, 1.411, 0.217], [0.323, 5.857, 9.56], [8.821, 3.784, 9.752], [6.241, 4.99, 9.275], [10.018, 5.579, 4.056], [0.958, 2.82, 1.178], [1.694, 4.549, 4.338], [8.181, 4.291, 7.318], [0.083, 8.368, 3.739], [7.529, 4.044, 4.177], [6.344, 7.87, 9.087], [9.042, 4.124, 1.459], [8.968, 6.538, 8.375], [7.989, 1.103, 8.093], [3.218, 7.007, 9.107], [4.577, 5.262, 4.562], [0.649, 8.503, 8.799], [3.912, 8.336, 6.917], [7.93, 6.821, 2.944], [7.616, 6.374, 5.867], [5.881, 3.178, 6.505], [8.85, 9.294, 9.895], [10.112, 7.446, 1.242], [0.221, 2.987, 8.923], [3.243, 4.682, 1.728], [6.146, 4.341, 1.254]], "Sn": [[0.745, 6.661, 4.68], [2.793, 3.026, 0.483], [4.501, 0.653, 9.59], [7.368, 9.966, 8.734], [9.1, 8.488, 2.671], [9.718, 7.459, 10.032], [1.73, 1.942, 7.998], [10.669, 1.649, 4.835], [7.318, 10.747, 1.438], [0.099, 0.834, 1.736], [7.109, 6.105, 7.785], [4.806, 4.009, 8.175], [10.726, 9.468, 6.985], [1.412, 6.676, 8.039], [3.483, 6.138, 0.203]]}}, "run_times": ["melt and quench on the learned potential PET-MAD-S 1.6 (with VASP's single points, to correct its pressure), 6 runs (97 to 102 atoms): 2,419 to 3,836 s each on 16 vCPUs (AMD EPYC, Intel Xeon).", "r²SCAN+rVV10 relaxation in VASP, 6 runs (97 to 102 atoms): 813 to 3,408 s each on 16 vCPUs (AMD EPYC, Intel Xeon).", "r²SCAN response to a field in VASP, 4 runs (100 to 102 atoms): 2,141 to 2,983 s each on 16 vCPUs (AMD EPYC).", "r²SCAN+rVV10 force constants in VASP, 4 runs (100 to 102 atoms): 1,217 to 1,606 s each on 16 vCPUs (AMD EPYC, Intel Xeon).", "r²SCAN+rVV10 elastic constants in VASP, 6 runs (97 to 102 atoms): 2,007 to 3,333 s each on 16 vCPUs (AMD EPYC, Intel Xeon).", "HSE06 levels in VASP, 4 runs (100 to 102 atoms): 287 to 467 s each on 16 vCPUs (AMD EPYC, Intel Xeon).", "r²SCAN optical spectrum in VASP, 4 runs (100 to 102 atoms): 1,392 to 2,362 s each on 16 vCPUs (AMD EPYC)."]}